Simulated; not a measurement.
{"formula": "W2Ru5GaB2", "space_group": "P4/mbm", "property": "plasma frequency and Fermi velocity", "method": {"name": "r²SCAN", "program": "The DFT code and BoltzTraP2 26.3.1", "known_error": "In our tests on 28 metals, its plasma frequencies missed the measured ones by 13% in the median and were mostly too high, most of all in the magnets Fe and FeSn, at 1.7 and 2.6 times the measured."}, "notes": ["BoltzTraP2 interpolated the bands from 230 irreducible k-points. The sums over the Fermi surface are at 300 K, without spin–orbit coupling. The plasma frequency is Drude's, unscreened. All electrons are taken to have one mean free path λ, which isn't calculated. Correlations that make electrons heavier are left out."], "caution": "Some of these results are doubtful; see the notes after them.", "structure": {"cell": {"a": 9.253, "c": 2.892}, "sites": [["W", "4g", 0.1784, 0.6784, 0], ["Ru", "2c", 0, 0.5, 0.5], ["Ru", "8j", 0.0675, 0.2162, 0.5], ["Ga", "2a", 0, 0, 0], ["B", "4g", 0.3747, 0.8747, 0]], "relaxed_in": "r²SCAN", "starting_structure": "a calculated one from the Alexandria database"}, "values": {"plasma_frequency_eV": 3.31, "rms_fermi_velocity_1e5_m_per_s": 4.76, "resistivity_times_mean_free_path_1e-16_ohm_m2": 23.1, "lowest_plasma_frequency_eV": 1.23, "highest_plasma_frequency_eV": 5.46, "resistivity_times_mean_free_path_along_best_axis_1e-16_ohm_m2": 8.99, "resistivity_times_mean_free_path_along_worst_axis_1e-16_ohm_m2": 106}, "ground_state": {"method": "r²SCAN", "program": "dft", "energy_above_hull_meV_per_atom": 0, "magnetic_order": "none"}, "notes_on_the_results": {"notes": ["The plasma frequency is 1.23 eV in the ab plane and 5.46 along c, with a root mean square of 3.31. On their own k-mesh, these sums have 0.23 states per eV and atom at the Fermi level.", "The resistivity times λ is 106 × 10⁻¹⁶ Ω m² in the ab plane and 8.99 along c, with a harmonic mean of 23.1.", "Its free electrons move almost only along one direction. Such a metal often opens a gap by a Peierls distortion, which needs a larger cell or less symmetry than the relaxation allows."]}, "run_times": {"this_property": ["r²SCAN single point with band energies, 5 runs (20 atoms, 162 k-points): from 7 s (bands at 45 k-points) to 25 s (bands at 320 k-points) on 16 vCPUs (AMD EPYC), summing to 78 s.", "BoltzTraP2, band interpolation and Boltzmann transport, 3 runs (20 atoms, 13 bands): from 3 s (45 irreducible k-points) to 5 s (230 irreducible k-points) on 4 vCPUs, summing to 12 s.", "Together these used 22 vCPU-minutes."]}}